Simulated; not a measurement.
{"fragment": "OOH", "formula": "HO2", "covered_by": "O*, 12 in the cell, or 10.7 a nm²", "face": "Mo(110)", "about": "Part of a network of reactions for the thermal atomic layer deposition of Mo on itself. The slab was cut from the crystal at rev-vdW-DF2's lattice (a = 3.149 Å), and is 6.7 Å thick, with its lowest 50% of atoms held. In rev-vdW-DF2's tests of this slab with Cl, CO and an adatom, a finer k-mesh than the energies' moved an energy of adsorption by up to 0.03 eV (1.5%), a wider cell (where the site was the same) by 0.02 eV (0.8%), and more held layers by 0.02 eV (0.9%), where the percentages are of those energies' mean size. ", "method": "Plane-wave PAW DFT in our DFT code. rev-vdW-DF2 made the structures and vibrations, from starts that learned potentials proposed, and r²SCAN+rVV10, optB88-vdW and RPBE are single points on those structures. optB88-vdW is close kin to rev-vdW-DF2, so their agreement shows little. RPBE has no dispersion, so it binds large fragments too weakly, to the slab and to each other. A star marks what is adsorbed. Energies are electronic, with no zero-point energy unless they say so. PET-MAD ran with D3 dispersion. The slab is Mo64, with its lowest 32 atoms held, in a cell of 1.12 nm² by 22.5 Å, with a dipole correction. Its k-mesh is 2×2 shifted for structures and 3×3 for energies, which are extrapolated from a Gaussian smearing of 0.2 eV. Each energy had a search for lower electronic states. rev-vdW-DF2's also tested for a magnet, and the other methods have spin only where it found one. In a bond or a structure the slab's atoms are marked (s) and the layer's (l), and z is from the slab's highest atom under the layer alone. Atoms count as bonded within 1.22 times the sum of their covalent radii plus 0.1 Å, and hollows of different stacking aren't told apart. Wavenumbers are with the slab held still, so by the reduced mass the stretch of a bond to one of its atoms is too low, by up to about half where that atom is much the lighter. The layer is held still too, so the stretch of a heavy atom's bond to one of its light atoms can be several times too low. The layer's copies are spectators, and whatever the equation names is added to them. Every structure has that same count, which stay whole on the slab but are arranged anew, and its energy is taken against the layer alone, as its own search arranged it, which needn't be the lowest way. What is added can squeeze the spectators into the rest of a small cell, which can cost more than on a wide face at this coverage. Only a metal atom that is added, bare or in a complex, may bond to spectators, and not if one of its ligands is their like. Any other bond to one counts as another species, and so as another step. Whether such a layer would form, or last at a process's temperature, isn't tested here.", "the_layer_alone_in_rev-vdW-DF2": {"copies_by_their_bonds": {"O to 3 Mo": 11, "O to 4 Mo": 1}}, "known_errors": ["Against 9 binding energies of H, O and small molecules on Ru, Rh and Ir, derived from measurements, the mean absolute error was 0.33 eV (29% of the mean size) in rev-vdW-DF2, 0.49 (43%) in r²SCAN+rVV10, 0.33 (29%) in optB88-vdW and 0.29 (25%) in RPBE. In rev-vdW-DF2, all of them were too strong. RPBE's error is mostly that of NH₃ and two alkanes, which it binds too weakly or not at all. In rev-vdW-DF2, 7 differences between them of over 0.2 eV (0.61 on average) were 25% off, and 100% had the right sign. So rev-vdW-DF2 missed our pass mark (0.2 eV and 25%, with differences under 50% off and 85% right in sign). Trends between faces are barely tested. No measured case had a halogen, a precursor or a large ligand, or was on Mo or a compound.", "That check is of clean faces. Among spectators only two values were checked, water's binding among O on Ru and CO's barrier to burning among O on Rh (with 0.44 of a layer, against the measured 0.5), and the mean absolute error was 0.18 eV (20% of the mean size) in rev-vdW-DF2, 0.33 (37%) in r²SCAN+rVV10, 0.18 (21%) in optB88-vdW and 0.27 (30%) in RPBE. These are too few for a pass.", "A lower arrangement may exist. A fragment that is no step's reactant has seldom had such a start.", "Of 161 random states and tops on covered faces, a search twice as long from another seed found one lower by over 0.1 eV for 29 (18%), by 1.12 eV at most, and only a higher one for 25. It found one for 1 of the 2 that had none.", "In 14 random cases with no spin in the narrower cells, VASP's r²SCAN+rVV10 gave the saddles' heights over their two ends within 0.008 eV of this program's on average (1.0% of their mean size), and 0.04 eV at worst."], "search": "The learned potential PET-MAD relaxed 56 starts, and then 32 changes to the lowest. Some were set aside, as it broke up (29 starts). Another learned potential relaxed the lowest again. DFT relaxed 5 of the proposed structures.", "reaction": "2 H2O(g) → OOH* + 1.5 H2(g)", "its_energy_eV": {"covered": {"rev-vdW-DF2": 1.85, "r²SCAN+rVV10": 2.0, "optB88-vdW": 1.75, "RPBE": 2.65, "range": "0.90 eV, 44% of their mean size (0.25 eV without RPBE)", "signs": "agree"}}, "in_rev-vdW-DF2": {"bonded": "O to 3 Mo", "bonds_to_the_slab_Å": {"O1–Mo(s)": [2.07, 2.09, 2.12]}, "own_bonds_Å": {"O2–H3": 0.98}, "bader_charge_e": -0.75, "bader_charges_e": {"O1": -0.73, "O2": -0.57, "H3": 0.56}, "work_function_eV": {"the_layer_alone": 5.94, "with_it": 6.14}, "wavenumbers_cm-1": "74 107 150 255 354 429 448 1126 3534", "to_the_nearest_spectators_Å": ["H3–O(l) 2.32", "O1–O(l) 2.70", "O1–O(l) 2.73"], "structure_Å": "O1 0.00 0.00 1.24; O2 -0.13 0.18 2.87; H3 -0.40 1.13 2.86; Mo(s) -0.23 -1.56 -0.13; Mo(s) -1.31 0.92 -0.07; Mo(s) 1.40 0.87 -0.09; O(l) -1.06 2.55 1.15; O(l) -2.70 -0.07 1.13; O(l) 2.73 -0.09 1.08"}, "notes": ["On the clean face it relaxed to OH* + O*."], "doubts": ["Some of these results are doubtful; see the notes after them."], "notes_on_the_results": {"doubts": ["OOH* has a pose 0.17 eV lower in rev-vdW-DF2 that counts as broken, though its O–O distance is only 1.83 Å, so its energy depends on where a bond is taken to end.", "OOH* has no bond to the surface, but a Bader charge of -0.75 e in rev-vdW-DF2. The energy of such a transfer of charge depends on the cell's area, and these functionals tend to overstate it.", "In rev-vdW-DF2 2 of 5 starts of OOH* didn't stay as they were. The lowest of those became OH* + O*, 2.46 eV below the given state, which may be short-lived."]}, "run_times": ["a search for a fragment's layers with the learned potential PET-MAD (89 atoms): 1,288 s on 16 vCPUs (AMD EPYC).", "anneals by molecular dynamics, and relaxations with a learned potential, and not DFT (76 atoms): 125 s on one shared H100.", "relaxations with a learned potential, and not DFT, 2 runs (76 to 79 atoms): 1 to 2 s each on one shared H100.", "rev-vdW-DF2 relaxation of a slab in our DFT code, 10 runs (76 to 79 atoms): 40 to 428 s each on 16 vCPUs (AMD EPYC, Intel Xeon).", "rev-vdW-DF2 single point on a slab in our DFT code, with a search for lower electronic states, 3 runs (76 to 79 atoms): 17 to 489 s each on 16 vCPUs (AMD EPYC).", "a search for a fragment's poses with the learned potential PET-MAD (67 atoms): 119 s on 16 vCPUs (AMD EPYC).", "a search for a fragment's poses among spectators with the learned potential PET-MAD (79 atoms): 225 s on 16 vCPUs (AMD EPYC).", "r²SCAN+rVV10 single point on a slab in our DFT code, with a search for lower electronic states, 2 runs (76 to 79 atoms): 117 to 292 s each on 16 vCPUs (AMD EPYC, Intel Xeon).", "optB88-vdW single point on a slab in our DFT code, with a search for lower electronic states, 2 runs (76 to 79 atoms): 35 to 157 s each on 16 vCPUs (AMD EPYC, Intel Xeon).", "RPBE single point on a slab in our DFT code, with a search for lower electronic states, 2 runs (76 to 79 atoms): 31 to 44 s each on 16 vCPUs (AMD EPYC).", "rev-vdW-DF2 force constants of an adsorbate by finite differences in our DFT code (79 atoms): 1,107 s on 16 vCPUs (Intel Xeon)."]}